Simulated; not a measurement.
{"formula": "Mn2Pd3Au4", "space_group": "C2/m", "property": "Mössbauer parameters", "of": {"nucleus": "197Au"}, "method": {"name": "r²SCAN", "program": "dft", "known_error": "Those of linear gold(I) were 11 to 38% too small, and those of square-planar gold(III) up to 1.9 mm/s off, most of all where the measured one is near zero. These runs use the DFT code's usual PAW data, as the ground state did."}, "notes": ["The hyperfine field rests on the calculated magnetic order, leaves out its orbital and dipolar parts, which can be as large, and isn't given as a value. It has hardly been tested at this nucleus, and may be several times off.", "Spin–orbit coupling is left out, which can move the gradients at and beside Au. In our tests it moved some heavy elements' by next to nothing, and Bi's in Bi₂Se₃ by over half.", "The gradients are those of the magnetic state, whose order, uneven filling of the orbitals or slight distortion can give a site a gradient or an asymmetry that the structure's symmetry forbids.", "The remaining notes are on the crystal's structure and ground state.", "r²SCAN can give a metal moments that are too large, or that the real one lacks, and can choose the wrong order."], "values": {"sites": {"Au1": {"isomer_shift_mm_per_s": null, "quadrupole_splitting_mm_per_s": -0.92, "Vzz_1e21_V_per_m2": -8.23, "asymmetry": 0.56, "Vzz_axis": "at 81° to its shortest bond (to Mn)", "contact_hyperfine_field_T": null}, "Au2": {"isomer_shift_mm_per_s": null, "quadrupole_splitting_mm_per_s": -0.44, "Vzz_1e21_V_per_m2": -3.75, "asymmetry": 0.8, "Vzz_axis": "along b", "contact_hyperfine_field_T": null}}}, "structure": {"cell": {"a": 12.168, "b": 3.951, "c": 6.347, "beta": 108.86}, "sites": [["Mn", "4i", 0.3394, 0, 0.005], ["Pd", "2a", 0, 0, 0], ["Pd", "4i", 0.116, 0, 0.6826], ["Au", "4i", 0.2218, 0, 0.3186], ["Au", "4i", 0.4461, 0, 0.6689]], "relaxed_in": "r²SCAN", "starting_structure": "a calculated one from the Alexandria database"}, "ground_state": {"method": "r²SCAN", "program": "dft", "energy_above_hull_meV_per_atom": 34, "magnetic_order": "antiferromagnetic"}, "notes_on_the_results": {"notes": ["The parameters are for atoms at rest. Velocities are for the γ ray of 77.3 keV. The splitting has the sign of eQVzz, for the ground level's tabulated quadrupole moment Q of +547 mb (Stone, IAEA, INDC(NDS)-0833, 2021). A site's number counts its element's sites in the structure's order.", "At Au1 the isomer shift comes out as +1.63 mm/s.", "At Au1 the calculation gives a contact hyperfine field of size 50.0 T.", "At Au2 the isomer shift comes out as +1.26 mm/s.", "At Au2 the calculation gives a contact hyperfine field of size 44.9 T.", "By Löwdin's projections in the DFT code, Au1's d orbitals hold 9.73 electrons, and dxy + dx²−y² − (dxz + dyz)/2 − dz² is 0.00, with z along the axis of Vzz; Au2's d orbitals hold 9.73 electrons, and dxy + dx²−y² − (dxz + dyz)/2 − dz² is −0.01, with z along the axis of Vzz. These counts move charge from anions to cations, so they compare only between sites with like neighbours, and to about 0.03 electron. A positive imbalance makes Vzz more positive, but uneven p orbitals, which aren't counted, often outweigh it.", "The isomer shift is against a source in Pt, from the density at the nucleus by a straight line that is fitted to the measured shifts of 12 sites. It misses those by nearly a fifth of their range, so the shift isn't given as a value."]}, "run_times": {"this_property": ["r²SCAN single point with electric field gradients (18 atoms, 735 k-points, spin-polarised): 2.4 min on 16 vCPUs (Intel Xeon).", "r²SCAN single point with electric field gradients on a coarser k-mesh as a check (18 atoms, 320 k-points, spin-polarised): 2.9 min on 16 vCPUs (Intel Xeon).", "r²SCAN single point (18 atoms, 320 k-points, spin-polarised): 3.0 min on 16 vCPUs (Intel Xeon).", "Together these used 2.2 vCPU-hours."]}}